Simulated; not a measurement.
{"material": "amorphous La₂Si₂O₇", "defect": "C in place of O", "method": "These results are calculated by density functional theory, in the hybrid HSE06 unless a key names another functional. The film is modelled by 6 periodic cells, with no surface, which were chosen from 8 for a low energy, a wide gap and few dangling bonds. First the learned potential PET-MAD-S 1.6 quenched them from the melt at about 70 K/ps, with springs to keep hot anions from pairing. r²SCAN then aged each by keeping whichever of over 100 local disturbances lowered it, and r²SCAN+rVV10 relaxed it to zero stress. Plain r²SCAN then relaxed its atoms once more. Each site is a random O atom of a cell. The film only relaxes about the defect, and isn't melted or annealed with it, so an impurity that was there during growth may be bonded otherwise. Our plane-wave PAW DFT code relaxed each charge at fixed volume and spin, first in r²SCAN (500 eV) from distorted starts and from the neighbouring charges' structures, and then in HSE06 (450 eV) from the best of those, at Γ. Spin–orbit coupling and zero-point motion are left out. Charged cells have Kumagai and Oba's correction, and vertical levels that of Gake et al., both in our own code, with the film's dielectric constants from perturbation theory in r²SCAN, at Γ in one to three of its cells.", "known_error": "In our tests, mostly on vacancies, H and main-group guests in oxides and nitrides, a site's thermodynamic level in HSE06 moved by 0.05 eV in VASP at the same structures (root mean square), by 0.2 in a cell four times as large, and by 0.2 with 60% more starts, which moved a mean of six sites by 0.1. Most hardly moved, and a few by 1 eV or more. Those starts moved HSE06's vertical levels by 0.4 eV, and formation energies in both HSE06 and r²SCAN by 0.2, apart from two sites in Si₃N₄. Where we compared them, HSE06's gaps of such cells lay from about 1.5 eV under measured ones (SiO₂ and AlN) to about 1 over (Nb₂O₅), so whether a level near an edge is in a real film's gap isn't settled.", "check_against_measurements": "In HSE06, eleven vertical levels in amorphous oxides were 0.9 eV from measured absorption, photoemission and detrapping energies (root mean square), which misses our bar of 0.6, though an absorption also has the attraction that these leave out. The error in a change was 1.2 eV, against 2.1 for predicting none. HSE06's thermodynamic levels in two silicate glasses failed against redox potentials in melts: under 80% of pairs were in order, and changes were worse than predicting none. A melt compensates each charge and these cells don't, and the errors follow the defect's charge, by about 1 eV for each unit.", "definitions": "A level is the Fermi level at which two relaxed charges are equal in energy, whatever barrier lies between them. A vertical level keeps the atoms of its first charge, and has no attraction between electron and hole. Each method's edges are its own highest filled and lowest empty levels of the same cell with nothing added. They can be tail states, and they and the film's own traps can lie on the miscoordinated atoms that a fast quench leaves. U is the level at which a charge gains an electron less that at which it loses one. It is given only at sites where every carrier is on or beside the defect, so its mean needn't be the difference of the mean levels. A carrier counts as spread if under about half of it lies in a sphere of 15 atoms' volume. So small a cell can't hold a shallow, hydrogen-like state. A state with no unpaired electron is spin-restricted. Each method has its own state of each charge, which is the lowest that it found, except that one with a spread carrier has to be 0.7 eV lower to count, and one with a carrier trapped elsewhere 0.5 eV. Charges that weren't tried can be lower, as the film itself can trap further carriers. A bond is any contact within 0.45 Å of the covalent radii's sum that no third atom bridges at over 80°. Formation energies have the Fermi level at the method's own valence edge, and exchange atoms with graphite and O₂ molecules. They leave out what the glass itself gained, where undoing the defect shows a gain.", "charges_tried": ["+2", "+1", "0", "−1", "−2"], "sites": 6, "levels": [{"charges": "+2/+1", "above_valence_edge_in_hse06_ev": {"mean": 2.52, "standard_deviation": 0.54, "sites": 6}, "below_conduction_edge_in_hse06_ev": {"mean": 3.31, "standard_deviation": 0.64, "sites": 6}, "above_valence_edge_by_site_in_hse06_ev": [2.48, 1.7, 2.77, 3.29, 2.71, 2.2], "above_valence_edge_in_r2scan_ev": {"mean": 1.68, "standard_deviation": 0.55, "sites": 6}}, {"charges": "+1/0", "above_valence_edge_in_hse06_ev": {"mean": 3.11, "standard_deviation": 0.39, "sites": 6}, "below_conduction_edge_in_hse06_ev": {"mean": 2.72, "standard_deviation": 0.46, "sites": 6}, "above_valence_edge_by_site_in_hse06_ev": [2.96, 3.12, 3.24, 3.77, 2.97, 2.6], "above_valence_edge_in_r2scan_ev": {"mean": 2.34, "standard_deviation": 0.36, "sites": 6}, "notes_on_hse06": ["At 1 of the 6 sites neither charge is the lowest anywhere in the gap."]}, {"charges": "0/−1", "above_valence_edge_in_hse06_ev": {"mean": 3.38, "standard_deviation": 0.69, "sites": 6}, "below_conduction_edge_in_hse06_ev": {"mean": 2.46, "standard_deviation": 0.74, "sites": 6}, "above_valence_edge_by_site_in_hse06_ev": [3.24, 3.64, 3.87, 2.29, 4.21, 3.02], "above_valence_edge_in_r2scan_ev": {"mean": 2.46, "standard_deviation": 0.71, "sites": 6}}, {"charges": "−1/−2", "above_valence_edge_in_hse06_ev": {"mean": 3.75, "standard_deviation": 0.4, "sites": 6}, "below_conduction_edge_in_hse06_ev": {"mean": 2.09, "standard_deviation": 0.42, "sites": 6}, "above_valence_edge_by_site_in_hse06_ev": [3.59, 3.95, 4.39, 3.4, 3.84, 3.3], "above_valence_edge_in_r2scan_ev": {"mean": 3.03, "standard_deviation": 0.39, "sites": 6}}, {"charges": "+1/−1", "above_valence_edge_in_hse06_ev": {"mean": 3.24, "standard_deviation": 0.31, "sites": 6}, "below_conduction_edge_in_hse06_ev": {"mean": 2.59, "standard_deviation": 0.41, "sites": 6}, "above_valence_edge_by_site_in_hse06_ev": [3.1, 3.38, 3.56, 3.03, 3.59, 2.81], "above_valence_edge_in_r2scan_ev": {"mean": 2.4, "standard_deviation": 0.35, "sites": 6}}, {"charges": "0/−2", "above_valence_edge_in_hse06_ev": {"mean": 3.56, "standard_deviation": 0.51, "sites": 6}, "below_conduction_edge_in_hse06_ev": {"mean": 2.27, "standard_deviation": 0.55, "sites": 6}, "above_valence_edge_by_site_in_hse06_ev": [3.42, 3.8, 4.13, 2.84, 4.03, 3.16], "above_valence_edge_in_r2scan_ev": {"mean": 2.74, "standard_deviation": 0.52, "sites": 6}}, {"charges": "+2/−1", "above_valence_edge_in_hse06_ev": {"mean": 3.0, "standard_deviation": 0.28, "sites": 6}, "below_conduction_edge_in_hse06_ev": {"mean": 2.83, "standard_deviation": 0.4, "sites": 6}, "above_valence_edge_by_site_in_hse06_ev": [2.89, 2.82, 3.29, 3.11, 3.3, 2.61], "above_valence_edge_in_r2scan_ev": {"mean": 2.16, "standard_deviation": 0.33, "sites": 6}}], "vertical_levels": [{"from_charge": "+2", "to_charge": "+1", "above_valence_edge_in_hse06_ev": {"mean": 4.22, "standard_deviation": 0.75, "sites": 4}, "below_conduction_edge_in_hse06_ev": {"mean": 1.6, "standard_deviation": 0.92, "sites": 4}, "above_valence_edge_by_site_in_hse06_ev": [4.11, 3.21, null, 4.84, 4.73, null], "notes_on_hse06": ["At 2 of the 6 sites there is no value, as a carrier lay away from the defect, the orbital nearest the gap wasn't the defect's, the changed state wasn't found on it, or a calculation failed. The mean leaves such sites out."]}, {"from_charge": "+1", "to_charge": "+2", "above_valence_edge_in_hse06_ev": {"mean": 0.7, "standard_deviation": 0.58, "sites": 6}, "below_conduction_edge_in_hse06_ev": {"mean": 5.13, "standard_deviation": 0.65, "sites": 6}, "above_valence_edge_by_site_in_hse06_ev": [0.84, 0.25, 0.8, 1.51, 0.96, -0.15], "notes_on_hse06": ["At 1 of the 6 sites it lies within the valence band."]}, {"from_charge": "+1", "to_charge": "0", "above_valence_edge_in_hse06_ev": {"mean": 4.62, "standard_deviation": 0.35, "sites": 6}, "below_conduction_edge_in_hse06_ev": {"mean": 1.21, "standard_deviation": 0.48, "sites": 6}, "above_valence_edge_by_site_in_hse06_ev": [4.6, 4.37, 4.49, 5.24, 4.78, 4.25]}, {"from_charge": "0", "to_charge": "+1", "above_valence_edge_in_hse06_ev": {"mean": 1.24, "standard_deviation": 0.48, "sites": 6}, "below_conduction_edge_in_hse06_ev": {"mean": 4.59, "standard_deviation": 0.55, "sites": 6}, "above_valence_edge_by_site_in_hse06_ev": [0.62, 1.47, 2.0, 0.85, 1.24, 1.27]}, {"from_charge": "−1", "to_charge": "0", "above_valence_edge_in_hse06_ev": {"mean": 1.5, "standard_deviation": 0.66, "sites": 6}, "below_conduction_edge_in_hse06_ev": {"mean": 4.33, "standard_deviation": 0.66, "sites": 6}, "above_valence_edge_by_site_in_hse06_ev": [1.2, 2.06, 2.45, 0.8, 1.63, 0.88]}, {"from_charge": "−1", "to_charge": "−2", "above_valence_edge_in_hse06_ev": {"mean": 4.93, "standard_deviation": 0.41, "sites": 6}, "below_conduction_edge_in_hse06_ev": {"mean": 0.9, "standard_deviation": 0.41, "sites": 6}, "above_valence_edge_by_site_in_hse06_ev": [4.85, 5.1, 5.59, 4.57, 5.0, 4.47]}, {"from_charge": "−2", "to_charge": "−1", "above_valence_edge_in_hse06_ev": {"mean": 2.58, "standard_deviation": 0.42, "sites": 6}, "below_conduction_edge_in_hse06_ev": {"mean": 3.25, "standard_deviation": 0.45, "sites": 6}, "above_valence_edge_by_site_in_hse06_ev": [2.37, 2.83, 3.25, 2.22, 2.69, 2.14]}], "u_by_charge_in_hse06_ev": {"+1": {"mean": 0.59, "standard_deviation": 0.42, "sites": 6}, "0": {"mean": 0.27, "standard_deviation": 0.92, "sites": 6}, "−1": {"mean": 0.37, "standard_deviation": 0.48, "sites": 6}}, "states_in_hse06": [{"charge": "+2", "sites_by_where_its_carriers_lie": {"on or beside the defect": 6}, "sites_where_it_is_the_lowest_of_the_charges_tried_somewhere_in_the_gap": 6, "sites_by_unpaired_electrons": {"0": 5, "2": 1}, "sites_by_element_with_most_spin": {"C": 1}, "sites_with_a_new_bond_between_anions": {"C–O": 6}, "spin_on_the_added_C_where_the_state_has_unpaired_electrons": {"mean": 1.39, "sites": 1}, "bonds_of_the_added_C": {"Si": {"mean_number": 1.5, "mean_length_angstrom": 1.92}, "O": {"mean_number": 1.3, "mean_length_angstrom": 1.37}, "La": {"mean_number": 0.7, "mean_length_angstrom": 2.98}}, "formation_energy_in_r2scan_ev": {"mean": 4.21, "standard_deviation": 0.63, "sites": 6}}, {"charge": "+1", "sites_by_where_its_carriers_lie": {"on or beside the defect": 6}, "sites_where_it_is_the_lowest_of_the_charges_tried_somewhere_in_the_gap": 5, "sites_by_unpaired_electrons": {"1": 6}, "sites_by_element_with_most_spin": {"C": 6}, "sites_with_a_new_bond_between_anions": {"C–O": 6}, "spin_on_the_added_C_where_the_state_has_unpaired_electrons": {"mean": 0.65, "standard_deviation": 0.09, "sites": 6}, "bonds_of_the_added_C": {"Si": {"mean_number": 1.5, "mean_length_angstrom": 1.87}, "La": {"mean_number": 1.3, "mean_length_angstrom": 2.76}, "O": {"mean_number": 1.0, "mean_length_angstrom": 1.39}}, "formation_energy_in_r2scan_ev": {"mean": 5.89, "standard_deviation": 0.15, "sites": 6}}, {"charge": "0", "sites_by_where_its_carriers_lie": {"on or beside the defect": 6}, "sites_where_it_is_the_lowest_of_the_charges_tried_somewhere_in_the_gap": 5, "sites_by_unpaired_electrons": {"0": 6}, "sites_with_a_new_bond_between_anions": {"C–O": 6}, "bonds_of_the_added_C": {"La": {"mean_number": 1.8, "mean_length_angstrom": 2.7}, "Si": {"mean_number": 1.5, "mean_length_angstrom": 1.83}, "O": {"mean_number": 1.0, "mean_length_angstrom": 1.56}}, "formation_energy_in_r2scan_ev": {"mean": 8.24, "standard_deviation": 0.26, "sites": 6}}, {"charge": "−1", "sites_by_where_its_carriers_lie": {"on or beside the defect": 6}, "sites_where_it_is_the_lowest_of_the_charges_tried_somewhere_in_the_gap": 5, "sites_by_unpaired_electrons": {"1": 6}, "sites_by_element_with_most_spin": {"C": 6}, "spin_on_the_added_C_where_the_state_has_unpaired_electrons": {"mean": 0.74, "standard_deviation": 0.03, "sites": 6}, "bonds_of_the_added_C": {"La": {"mean_number": 2.5, "mean_length_angstrom": 2.69}, "Si": {"mean_number": 1.5, "mean_length_angstrom": 1.8}}, "formation_energy_in_r2scan_ev": {"mean": 10.7, "standard_deviation": 0.65, "sites": 6}}, {"charge": "−2", "sites_where_it_is_the_lowest_of_the_charges_tried_somewhere_in_the_gap": 6, "sites_by_unpaired_electrons": {"0": 6}, "bonds_of_the_added_C": {"La": {"mean_number": 2.7, "mean_length_angstrom": 2.61}, "Si": {"mean_number": 1.5, "mean_length_angstrom": 1.76}}, "formation_energy_in_r2scan_ev": {"mean": 13.72, "standard_deviation": 1.02, "sites": 6}}], "film": {"cells": 6, "atoms_in_a_cell": {"La": 20, "O": 70, "Si": 20}, "atoms_of_all_its_cells_by_number_of_bonds_in_r2scan": {"La": {"6": 12, "7": 42, "8": 59, "9": 7}, "O": {"2": 26, "3": 247, "4": 147}, "Si": {"4": 120}}, "density_in_r2scan_rvv10_g_per_cm3": 4.7, "static_dielectric_constant_in_r2scan": 13.55, "electronic_dielectric_constant_in_r2scan": 3.26, "gap_in_hse06_ev": 5.83, "gap_in_r2scan_ev": 4.61, "cells_found_to_trap_one_hole_stably_with_nothing_added_in_hse06": "6 of 6", "level_of_that_hole_above_valence_edge_in_hse06_ev": {"mean": 1.02, "standard_deviation": 0.19, "sites": 6}, "cells_found_to_trap_one_electron_stably_with_nothing_added_in_hse06": "6 of 6", "level_of_that_electron_above_valence_edge_in_hse06_ev": {"mean": 5.15, "standard_deviation": 0.28, "sites": 6}}, "run_times": ["a batch of r²SCAN relaxations in our DFT code, 164 runs (110 atoms): 13 to 758 s each on 16 vCPUs (AMD EPYC).", "a batch of HSE06 relaxations in our DFT code, 50 runs (2 to 110 atoms): 22 to 771 s each on 16 vCPUs (AMD EPYC).", "a batch of HSE06 single points in our DFT code, 6 runs (110 atoms): 442 to 1,096 s each on 16 vCPUs (AMD EPYC, Intel Xeon)."]}